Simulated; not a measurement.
{"formula": "Sr2Cu4Ge3Sb", "space_group": "P-4m2", "property": "plasma frequency and Fermi velocity", "method": {"name": "r²SCAN", "program": "The DFT code and BoltzTraP2 26.3.1", "known_error": "In our tests on 28 metals, its plasma frequencies missed the measured ones by 13% in the median and were mostly too high, most of all in the magnets Fe and FeSn, at 1.7 and 2.6 times the measured."}, "notes": ["BoltzTraP2 interpolated the bands from 1768 irreducible k-points. The sums over the Fermi surface are at 300 K, without spin–orbit coupling. The plasma frequency is Drude's, unscreened. All electrons are taken to have one mean free path λ, which isn't calculated. Correlations that make electrons heavier are left out."], "values": {"plasma_frequency_eV": 4.45, "rms_fermi_velocity_1e5_m_per_s": 6.17, "resistivity_times_mean_free_path_1e-16_ohm_m2": 15.9, "lowest_plasma_frequency_eV": 3.74, "highest_plasma_frequency_eV": 4.77, "resistivity_times_mean_free_path_along_best_axis_1e-16_ohm_m2": 13.8, "resistivity_times_mean_free_path_along_worst_axis_1e-16_ohm_m2": 22.9}, "structure": {"cell": {"a": 4.342, "c": 10.299}, "sites": [["Sr", "2g", 0, 0.5, 0.2366], ["Cu", "1a", 0, 0, 0], ["Cu", "1b", 0.5, 0.5, 0], ["Cu", "2g", 0, 0.5, 0.6415], ["Ge", "1c", 0.5, 0.5, 0.5], ["Ge", "2g", 0, 0.5, 0.8795], ["Sb", "1d", 0, 0, 0.5]], "relaxed_in": "r²SCAN", "starting_structure": "a calculated one from the Alexandria database"}, "ground_state": {"method": "r²SCAN", "program": "dft", "energy_above_hull_meV_per_atom": 91, "magnetic_order": "none"}, "notes_on_the_results": {"notes": ["The plasma frequency is 4.77 eV in the ab plane and 3.74 along c, with a root mean square of 4.45. On their own k-mesh, these sums have 0.39 states per eV and atom at the Fermi level.", "The resistivity times λ is 13.8 × 10⁻¹⁶ Ω m² in the ab plane and 22.9 along c, with a harmonic mean of 15.9."]}, "run_times": {"this_property": ["r²SCAN single point with band energies (10 atoms, 256 k-points, bands at 50 k-points): 29 s on 4 vCPUs (Intel Xeon).", "r²SCAN single point with band energies, 9 runs (10 atoms, 256 k-points): from 21 s (bands at 276 k-points) to 73 s (bands at 884 k-points) on 16 vCPUs, summing to 5.3 min.", "BoltzTraP2, band interpolation and Boltzmann transport, 5 runs (10 atoms, 5 bands): from 4 s (50 irreducible k-points) to 21 s (1,768 irreducible k-points) on 4 vCPUs (Intel Xeon), summing to 42 s.", "Together these used 90 vCPU-minutes."]}}